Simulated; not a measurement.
{"formula": "C30H22N2", "space_group": "P-1", "property": "Bader charges", "method": {"name": "r²SCAN+rVV10, with Bader's analysis of the density", "program": "our DFT code", "known_error": "In our tests on over 100 crystals, our DFT code's and VASP's mean charges of an element differed by 0.01 e in the median, and by about 0.3 e at most, in perchlorates, where our DFT code's match a calculation with all the electrons."}, "notes": ["Sites are numbered by element in the order of the structure's list, and are given only where an element's atoms differ by 0.05 e or more.", "A Bader charge is not an oxidation state: in a salt it's usually smaller, and in an alloy it also counts how the atoms share the space.", "Our own script averages the atoms' charges, and gives any maximum of the density on a bond between two like atoms of a non-metal or metalloid to those atoms.", "The remaining notes are on the crystal's structure and ground state.", "In a crystal of molecules, the gap in r²SCAN+rVV10 was typically 35 to 45% narrower than by G₀W₀ in our tests."], "values": {"mean_charges_e": {"C": 0.05, "H": 0.05, "N": -1.35}, "charges_of_unlike_sites_e": {"C1": -0.03, "C2": 0.4, "C3": 0.37, "C4": -0.02, "C5": -0.03, "C6": -0.03, "C7": -0.04, "C8": -0.05, "C9": -0.02, "C10": 0.0, "C11": 0.36, "C12": -0.03, "C13": -0.05, "C14": -0.05, "C15": 0.0, "H1": 0.06, "H2": 0.05, "H3": 0.05, "H4": 0.08, "H5": 0.05, "H6": 0.05, "H7": 0.04, "H8": 0.05, "H9": 0.08, "H10": 0.06, "H11": 0.02}, "mean_basin_volumes_Å3": {"C": 10.8, "H": 6.5, "N": 10.9}}, "structure": {"cell": {"a": 5.947, "b": 7.132, "c": 11.895, "alpha": 96.2, "beta": 95.4, "gamma": 97.66}, "sites": [["C", "2i", 0.0318, 0.25, 0.4712], ["C", "2i", 0.0506, 0.0459, 0.0527], ["C", "2i", 0.0511, 0.9252, 0.7517], ["C", "2i", 0.1556, 0.0673, 0.3121], ["C", "2i", 0.1963, 0.1553, 0.4236], ["C", "2i", 0.1668, 0.6054, 0.1392], ["C", "2i", 0.1749, 0.7445, 0.5928], ["C", "2i", 0.2196, 0.5605, 0.2487], ["C", "2i", 0.2173, 0.8314, 0.7044], ["C", "2i", 0.2533, 0.162, 0.0381], ["C", "2i", 0.274, 0.1373, 0.9219], ["C", "2i", 0.3325, 0.703, 0.084], ["C", "2i", 0.392, 0.29, 0.7531], ["C", "2i", 0.4416, 0.6114, 0.3015], ["C", "2i", 0.4445, 0.2398, 0.8625], ["H", "2i", -0.0053, 0.5659, 0.0968], ["H", "2i", 0.0618, 0.3184, 0.5581], ["H", "2i", 0.0904, 0.4834, 0.2915], ["H", "2i", 0.28, -0.0108, 0.2745], ["H", "2i", 0.2191, 0.2532, 0.712], ["H", "2i", 0.3548, 0.1454, 0.4743], ["H", "2i", 0.3026, 0.6698, 0.5559], ["H", "2i", 0.289, 0.7405, -0.0005], ["H", "2i", 0.3659, 0.262, 0.0998], ["H", "2i", 0.376, 0.8249, 0.7557], ["H", "2i", 0.4861, 0.5723, 0.3855], ["N", "2i", 0.0869, 0.0094, 0.8664]], "relaxed_in": "r²SCAN+rVV10", "starting_structure": "a measured one from the Crystallography Open Database"}, "ground_state": {"method": "r²SCAN+rVV10", "program": "our DFT code", "energy_above_hull_meV_per_atom": 187, "magnetic_order": "none"}, "notes_on_the_results": {"notes": ["The remaining notes are on the crystal's structure and ground state.", "Its volume ends 8% smaller than in the measured structure from which it began. The calculation leaves out thermal and zero-point expansion."]}, "run_times": {"this_property": ["Our DFT code, r²SCAN+rVV10 single point with Bader charges (54 atoms, 100 k-points): 32 s on 16 vCPUs (AMD EPYC)."]}}